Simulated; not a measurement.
{"formula": "AlN", "space_group": "Fm-3m", "property": "Seebeck coefficient against doping and temperature", "of": {"carriers": "holes"}, "method": {"name": "Boltzmann equation at a constant relaxation time, on r²SCAN's bands with spin–orbit coupling", "program": "The DFT code and BoltzTraP2 26.3.1"}, "notes": ["BoltzTraP2 interpolated the bands from 210 k-points that symmetry leaves distinct, and misses further points near the edges by about 1 meV.", "Each mass is that of one parabolic band with as many holes and the same conductivity or Seebeck coefficient.", "While one sign of carrier conducts, the coefficient depends on how the relaxation time changes with energy, and not on its length. The second set of values has scattering in proportion to the density of states, which in doped crystals missed measurements by more, nearly always falling short, and sometimes had the wrong sign.", "Doping only moves the Fermi level in the static crystal's bands, which is crude at 10²¹ per cm³. Phonon drag and polarons are left out, and whether the crystal can be so doped or so heated isn't calculated.", "The remaining notes are on the crystal's structure and ground state.", "A real form can lie above another if it is made at high pressure or temperature. DFT can also misrank two forms, as r²SCAN puts rutile above anatase, and hcp Co above bcc.", "The gap in r²SCAN is typically 20 to 30% too narrow, by our tests."], "caution": "Some of these results are doubtful; see the notes after them.", "values": {"net_doping_per_cm3": [1e+18, 1e+19, 1e+20, 1e+21], "seebeck_coefficient_microvolt_per_K": {"300 K": [641, 443, 250, 88], "600 K": [729, 531, 335, 152], "900 K": [782, 584, 386, 197]}, "seebeck_coefficient_with_scattering_by_density_of_states_microvolt_per_K": {"300 K": [579, 383, 200, 62], "600 K": [680, 482, 288, 116], "900 K": [735, 536, 340, 157]}, "conductivity_over_relaxation_time_1e18_per_ohm_m_s": {"300 K": [0.027, 0.27, 2.7, 27], "600 K": [0.027, 0.27, 2.7, 27], "900 K": [0.027, 0.27, 2.7, 27]}, "fermi_level_below_the_valence_band_top_eV": {"300 K": [-0.12, -0.06, 0.01, 0.12], "600 K": [-0.3, -0.18, -0.06, 0.1], "900 K": [-0.5, -0.32, -0.14, 0.07]}, "conductivity_mass_in_electron_masses": {"300 K": [1.1, 1.1, 1.0, 1.0], "600 K": [1.0, 1.0, 1.0, 1.0], "900 K": [1.0, 1.0, 1.0, 1.0]}, "seebeck_mass_in_electron_masses": {"300 K": [3.1, 3.1, 3.1, 3.1], "600 K": [3.1, 3.1, 3.1, 3.1], "900 K": [3.1, 3.1, 3.1, 3.1]}, "highest_power_factor_over_relaxation_time_1e10_W_per_m_K2_s": {"300 K": 23, "600 K": 63, "900 K": 100}, "doping_at_that_power_factor_per_cm3": {"300 K": 5e+20, "600 K": 1e+21, "900 K": 1e+21}, "seebeck_coefficient_at_that_power_factor_microvolt_per_K": {"300 K": 134, "600 K": 152, "900 K": 197}, "gap_of_these_bands_eV": 5.51}, "structure": {"cell": {"a": 4.038}, "sites": [["Al", "4a", 0, 0, 0], ["N", "4b", 0.5, 0.5, 0.5]], "relaxed_in": "r²SCAN", "starting_structure": "a calculated one from the Materials Project"}, "ground_state": {"method": "r²SCAN", "program": "dft", "energy_above_hull_meV_per_atom": 169, "magnetic_order": "none"}, "notes_on_the_results": {"notes": ["The bands have a gap of 5.51 eV, against a gap of 5.52 eV without spin–orbit coupling.", "Within 0.3 eV of their top, the valence bands have maxima at Γ (one valley, shared by 2 bands) and at Γ (one valley, 0.02 eV lower).", "The highest power factor is sought among the dopings of 10¹⁷ to 10²¹ per cm³ that give the coefficient the carriers' own sign, and leave the Fermi level within 0.5 eV of the gap. At 600 and 900 K it is still rising at one of those limits.", "The remaining notes are on the crystal's structure and ground state.", "The crystal lies 169 meV per atom above another structure of this formula, a measured one (COD 9008860) in space group P6_3mc."], "on_the_method": {"known_error": "In our only tests with gaps over 1 eV in r²SCAN, on three oxides and TiCoSb, whose gaps reach 2.2 eV, it fell short of all 14 measured coefficients, typically by a third."}}, "run_times": {"this_property": ["r²SCAN+SOC single point with band energies, 3 runs (2 atoms, 8×8×8 k-mesh): from 4 s (bands at 60 k-points) to 6 s (bands at 106 k-points) on 4 vCPUs (AMD EPYC), summing to 15 s.", "BoltzTraP2, band interpolation and Boltzmann transport (2 atoms, 5 bands, 210 irreducible k-points): 11 s on 4 vCPUs (AMD EPYC).", "BoltzTraP2, band interpolation and search for valleys (2 atoms, 5 bands, 210 irreducible k-points): 7 s on 4 vCPUs (AMD EPYC).", "Together these used 2.2 vCPU-minutes."]}}